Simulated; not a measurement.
{"material": "amorphous SiO₂/largely crystalline HfO₂ with an oxide layer of Bi, at 10.9×10¹⁴ cations/cm²", "family": "thinner and thicker dipole layers between amorphous silica and largely crystalline hafnia", "design": {"dopant": "Bi", "codopant": null, "share": 50, "cations": 12}, "added_cations_1e14_per_cm2": {"Bi": 10.88}, "method": "Learned potentials made this structure. NEP89 quenched the two films, and PET-MAD relaxed them, and then, with every mass set to 25 u, melted the middle of the stack at 5000 K, held it at 3200 K for 4.5 ps, cooled it to 1400 K in 9 ps and then to 100 K, and relaxed it. r²SCAN at 500 eV (PAW, Γ point, dipole correction) then relaxed it for up to 12 steps, towards 0.12 eV/Å. Atoms tagged 0 stayed where the potentials put them, and those tagged 2 moved as one body. The undoped stacks' and crystalline oxides' values were calculated beforehand in the DFT code, with the same PAW files. A threshold shift is the vacuum step of a blank, which is the same stack with a layer of HfO₂, less this stack's. The blank's layer has as many cations as this one. What HSE06 adds to the blank is taken from a blank with eight. No cell was tested for whether bonds still join the silica to the hafnia.", "check_against_measurements": "At this dose the method failed its check. With La, Al and Y, mean shifts from the blank were 0.37 V off, where predicting no shift gives 0.29, though the three came out in the measured order. From the stack with no layer, which wasn't the check's zero, they were 0.20 V off. The measured values were interpolated or scaled from other doses, and the other elements and quantities are unchecked at this one. No measured shift was compared for Bi.", "limits": "There is no silicon channel, gate metal or fixed charge, and the layer was put at the interface by hand. The potentials have no explicit long-range electrostatics. PET-MAD's energies favour large dipoles more than r²SCAN's do, so it probably exaggerates differences between layers. The slab's free faces can set its gap. The melt's height is fixed by an assumed volume for each oxide, which the added thickness mostly repeats.", "note": "This is one small glass. Its step scatters from glass to glass by 0.6 to 1.2 V, depending on the layer, so only the mean of many is a prediction. A state's shares are as the DFT code divides it among the atoms, and another division would give other shares.", "zero_of_the_shifts": "The blank only adds HfO₂ to HfO₂, which should shift nothing, yet its vacuum step lies 0.41 ± 0.05 V from that of the stack with no layer, for an unknown cause. So the zero of these shifts is unsure by about that much, and those from the blank were mostly more negative than the measured ones.", "threshold_shift_of_all_cells_V": {"mean": -0.987, "standard_error": 0.062, "cells": 127, "mean_from_the_stack_with_no_layer": -0.577}, "r2SCAN": {"vacuum_step_hafnia_less_silica_eV": -0.19, "slab_gap_eV": 3.154, "highest_filled_state_shares": {"O": 0.95, "Si": 0.0, "Hf": 0.05, "Bi": 0.0}, "lowest_empty_state_shares": {"O": 0.41, "Si": 0.01, "Hf": 0.01, "Bi": 0.57}, "threshold_shift_V": -1.497, "largest_force_left_eV_per_angstrom": 0.113, "dopants": {"Bi": {"effective_coordination_number": 3.67, "oxygen_bond_angstrom": 2.176, "share_of_its_oxygens_on_Si": 0.5, "share_of_its_oxygens_on_Hf": 0.41}}, "Si_O_Si_bridges": 39, "oxygens_on_one_Si": 18, "O_O_bonds": 0}, "structure_from_the_learned_potentials": {"cell_angstrom": [10.5, 10.5, 31.0], "elements": "O O O O O Si O Si O O O O Si O Si O Si O Si O O O O Si O Si Si Si O Si O O O Si O Si Si O Si Si O O Si O O Si O Si O O O O O O O Si Si O O O O Si O O O O O O Si O O Si O Hf O O O O Hf Hf O O Hf O O Hf O O Hf O Hf O O O O O Hf O Hf O O O O O O O Hf O O O Hf Hf Hf O O Hf O Hf Hf O O O Hf Hf Hf O O O O O O Hf Hf Hf O O Hf O O O O O O Hf O Bi Bi O O O Bi O Bi O Bi O O O O O O Bi O O Bi Bi Bi O O Bi Bi Bi O O", "tags": "000101110101011001100000000101101110000000101101110011000101111110111101122221211211221121212222121122221221211221121212221111222112111211111212111111111111111111111111111111", "positions_angstrom": [[1.98, 3.914, 7.866], [7.871, 2.614, 7.984], [5.545, 5.747, 6.488], [5.45, 8.241, 10.433], [4.013, 0.08, 5.908], [2.421, 5.762, 16.743], [3.928, 6.292, 9.548], [1.852, 4.203, 11.169], [9.98, 6.447, 5.106], [10.435, 0.746, 12.419], [4.756, 4.007, 8.255], [6.806, 0.782, 11.599], [0.583, 4.335, 8.595], [7.263, 9.802, 9.408], [2.122, 1.144, 16.879], [0.914, 9.46, 8.845], [7.845, 2.907, 6.369], [1.089, 2.785, 11.296], [2.287, 10.151, 9.372], [8.814, 4.104, 5.847], [8.344, 1.584, 5.533], [6.611, 7.559, 8.165], [1.002, 4.284, 5.452], [5.262, 9.753, 6.524], [1.362, 9.98, 6.331], [8.335, 0.04, 6.056], [10.143, 5.045, 5.946], [1.34, 1.32, 11.911], [5.351, 8.254, 5.9], [8.467, 1.643, 15.346], [2.352, 1.509, 13.194], [2.798, 0.661, 8.159], [7.69, 1.365, 13.936], [7.927, 0.004, 10.712], [2.981, 7.26, 16.442], [9.176, 7.733, 5.744], [5.084, 4.227, 6.686], [10.095, 8.07, 7.041], [2.203, 3.553, 6.278], [0.196, 9.522, 7.396], [6.27, 3.27, 6.118], [4.989, 9.603, 8.111], [6.558, 1.805, 12.864], [9.394, 0.018, 7.311], [8.875, 1.159, 10.067], [4.466, 4.751, 9.68], [2.123, 1.965, 5.973], [3.92, 7.65, 10.467], [8.899, 0.101, 18.49], [5.853, 4.787, 10.506], [6.756, 10.362, 6.395], [8.835, 9.25, 5.127], [3.428, 7.437, 11.969], [3.093, 8.806, 9.713], [10.26, 2.956, 8.768], [2.582, 0.539, 6.56], [6.294, 7.138, 6.617], [0.005, 7.328, 12.491], [7.734, 7.048, 5.936], [7.326, 1.598, 16.529], [8.286, 3.758, 10.288], [7.218, 4.446, 11.304], [9.181, 3.103, 15.358], [6.79, 4.732, 16.063], [2.083, 0.441, 10.759], [10.331, 5.324, 7.549], [3.332, 3.96, 10.531], [0.926, 5.023, 10.04], [8.792, 2.576, 9.306], [6.872, 3.371, 12.474], [3.7, 4.014, 5.869], [6.061, 8.813, 9.053], [1.914, 10.235, 21.976], [1.916, 7.398, 24.366], [5.413, 0.715, 25.894], [0.165, 1.029, 24.068], [5.412, 3.522, 25.832], [2.005, 8.111, 19.03], [8.916, 2.148, 24.361], [5.329, 1.18, 20.619], [8.899, 2.388, 22.174], [1.913, 0.716, 25.889], [3.608, 3.973, 21.777], [9.522, 0.435, 15.489], [5.417, 8.775, 25.84], [5.416, 7.399, 24.371], [1.647, 9.301, 13.828], [6.937, 10.354, 20.11], [3.666, 10.064, 25.466], [1.968, 7.661, 21.989], [0.167, 10.066, 25.464], [1.756, 4.953, 21.825], [3.665, 1.03, 24.074], [8.916, 5.963, 25.891], [5.41, 5.962, 25.894], [7.169, 8.807, 23.889], [2.027, 1.235, 20.442], [0.165, 6.282, 24.072], [8.897, 1.211, 20.266], [5.477, 7.612, 22.227], [1.914, 5.962, 25.887], [3.665, 6.282, 24.071], [1.912, 3.522, 25.827], [7.164, 6.283, 24.079], [5.438, 2.434, 22.282], [3.658, 3.552, 23.877], [0.162, 4.811, 25.456], [3.781, 4.8, 16.411], [0.165, 8.802, 23.886], [3.484, 1.039, 15.906], [0.112, 3.716, 21.783], [3.661, 4.812, 25.458], [5.414, 2.148, 24.365], [0.185, 2.324, 20.28], [3.633, 5.528, 20.302], [7.166, 10.065, 25.47], [5.644, 1.339, 18.473], [1.914, 2.147, 24.358], [7.155, 9.05, 21.737], [1.918, 8.773, 25.835], [8.914, 3.524, 25.83], [0.16, 3.553, 23.873], [1.72, 6.319, 20.218], [5.5, 6.419, 20.459], [0.238, 9.049, 21.714], [7.189, 5.12, 20.112], [7.163, 3.556, 23.879], [7.165, 1.033, 24.08], [8.917, 8.774, 25.843], [8.895, 4.938, 22.093], [5.4, 10.198, 22.076], [7.163, 4.813, 25.463], [7.136, 3.786, 21.81], [3.676, 9.093, 21.759], [5.437, 4.947, 21.948], [8.92, 0.716, 25.891], [8.821, 6.352, 20.674], [1.89, 2.45, 22.206], [10.411, 7.607, 20.232], [8.974, 10.167, 21.682], [3.718, 2.567, 20.381], [3.674, 8.806, 23.884], [8.757, 2.759, 18.62], [8.916, 7.402, 24.372], [1.897, 4.867, 12.629], [6.941, 10.303, 17.835], [5.329, 6.263, 16.132], [1.409, 5.178, 15.58], [4.342, 8.082, 20.123], [5.295, 6.787, 18.128], [10.031, 9.703, 13.735], [1.559, 10.114, 16.935], [8.755, 5.12, 15.354], [5.07, 1.66, 13.43], [9.207, 7.214, 10.913], [7.9, 5.81, 11.885], [8.888, 7.658, 22.272], [2.178, 1.638, 18.401], [0.462, 10.277, 19.937], [7.268, 7.657, 20.256], [7.076, 2.385, 20.356], [3.676, 0.076, 14.022], [8.638, 9.268, 11.516], [3.666, 10.488, 20.155], [1.917, 7.088, 13.421], [6.782, 3.226, 18.108], [3.774, 8.664, 18.166], [1.337, 2.356, 16.063], [10.449, 5.044, 20.031], [0.142, 9.105, 18.183], [0.067, 3.781, 18.093], [2.559, 3.451, 14.733], [9.301, 5.331, 17.313], [1.805, 5.565, 18.212]]}, "structure_after_r2SCAN": {"cell_angstrom": [10.5, 10.5, 31.0], "elements": "O O O O O Si O Si O O O O Si O Si O Si O Si O O O O Si O Si Si Si O Si O O O Si O Si Si O Si Si O O Si O O Si O Si O O O O O O O Si Si O O O O Si O O O O O O Si O O Si O Hf O O O O Hf Hf O O Hf O O Hf O O Hf O Hf O O O O O Hf O Hf O O O O O O O Hf O O O Hf Hf Hf O O Hf O Hf Hf O O O Hf Hf Hf O O O O O O Hf Hf Hf O O Hf O O O O O O Hf O Bi Bi O O O Bi O Bi O Bi O O O O O O Bi O O Bi Bi Bi O O Bi Bi Bi O O", "tags": "000101110101011001100000000101101110000000101101110011000101111110111101122221211211221121212222121122221221211221121212221111222112111211111212111111111111111111111111111111", "positions_angstrom": [[1.98, 3.914, 7.866], [7.871, 2.614, 7.984], [5.545, 5.747, 6.488], [5.462, 8.255, 10.422], [4.013, 0.08, 5.908], [2.817, 5.828, 16.552], [3.96, 6.303, 9.471], [1.892, 4.192, 11.142], [9.98, 6.447, 5.106], [10.565, 0.744, 12.383], [4.756, 4.007, 8.255], [6.846, 0.798, 11.584], [0.583, 4.335, 8.595], [7.28, 9.81, 9.394], [2.386, 1.196, 16.671], [0.914, 9.46, 8.845], [7.845, 2.907, 6.369], [1.165, 2.759, 11.218], [2.309, 10.125, 9.354], [8.814, 4.104, 5.847], [8.344, 1.584, 5.533], [6.611, 7.559, 8.165], [1.002, 4.284, 5.452], [5.262, 9.753, 6.524], [1.362, 9.98, 6.331], [8.335, 0.04, 6.056], [10.143, 5.045, 5.946], [1.462, 1.32, 11.873], [5.351, 8.254, 5.9], [8.754, 1.774, 15.189], [2.545, 1.537, 13.082], [2.798, 0.661, 8.159], [7.966, 1.482, 13.784], [7.956, 0.014, 10.695], [3.332, 7.333, 16.198], [9.176, 7.733, 5.744], [5.084, 4.227, 6.686], [10.095, 8.07, 7.041], [2.203, 3.553, 6.278], [0.196, 9.522, 7.396], [6.27, 3.27, 6.118], [4.989, 9.603, 8.111], [6.713, 1.861, 12.835], [9.394, 0.018, 7.311], [8.888, 1.18, 10.056], [4.504, 4.777, 9.665], [2.123, 1.965, 5.973], [3.946, 7.634, 10.421], [9.201, 0.231, 18.271], [5.896, 4.857, 10.472], [6.756, 10.362, 6.395], [8.835, 9.25, 5.127], [3.477, 7.376, 11.918], [3.093, 8.764, 9.664], [10.26, 2.956, 8.768], [2.582, 0.539, 6.56], [6.294, 7.138, 6.617], [0.111, 7.325, 12.372], [7.734, 7.048, 5.936], [7.601, 1.752, 16.348], [8.317, 3.816, 10.242], [7.264, 4.513, 11.263], [9.513, 3.206, 15.184], [7.169, 4.886, 15.896], [2.182, 0.407, 10.74], [10.331, 5.324, 7.549], [3.386, 3.99, 10.526], [0.95, 5.026, 10.033], [8.795, 2.595, 9.304], [6.917, 3.432, 12.415], [3.7, 4.014, 5.869], [6.077, 8.823, 9.046], [2.218, 10.338, 21.757], [2.228, 7.503, 24.124], [5.725, 0.82, 25.652], [0.477, 1.133, 23.825], [5.724, 3.627, 25.59], [2.28, 8.191, 18.745], [9.228, 2.253, 24.119], [5.616, 1.273, 20.386], [9.21, 2.496, 21.93], [2.225, 0.82, 25.647], [3.929, 4.065, 21.541], [9.766, 0.533, 15.372], [5.729, 8.88, 25.598], [5.728, 7.504, 24.128], [1.774, 9.31, 13.726], [7.211, 10.424, 19.857], [3.978, 10.169, 25.223], [2.283, 7.765, 21.735], [0.479, 10.171, 25.221], [2.067, 5.057, 21.591], [3.977, 1.134, 23.832], [9.228, 6.068, 25.649], [5.723, 6.066, 25.651], [7.481, 8.912, 23.646], [2.32, 1.323, 20.219], [0.477, 6.386, 23.83], [9.204, 1.337, 20.038], [5.791, 7.719, 21.976], [2.226, 6.067, 25.645], [3.977, 6.387, 23.829], [2.224, 3.627, 25.584], [7.477, 6.388, 23.836], [5.738, 2.546, 22.032], [3.971, 3.657, 23.634], [0.475, 4.916, 25.214], [4.184, 4.897, 16.205], [0.477, 8.907, 23.643], [3.784, 0.985, 15.783], [0.429, 3.822, 21.548], [3.973, 4.917, 25.216], [5.726, 2.252, 24.122], [0.488, 2.422, 20.045], [3.957, 5.608, 20.079], [7.478, 10.17, 25.228], [5.926, 1.441, 18.26], [2.226, 2.252, 24.116], [7.457, 9.14, 21.498], [2.23, 8.878, 25.593], [9.226, 3.628, 25.588], [0.472, 3.658, 23.631], [2.052, 6.408, 19.986], [5.812, 6.513, 20.219], [0.537, 9.143, 21.487], [7.501, 5.203, 19.86], [7.475, 3.661, 23.636], [7.477, 1.138, 23.838], [9.229, 8.879, 25.601], [9.206, 5.042, 21.847], [5.698, 10.303, 21.837], [7.475, 4.918, 25.22], [7.445, 3.886, 21.574], [3.976, 9.189, 21.532], [5.76, 5.052, 21.709], [9.232, 0.821, 25.649], [9.132, 6.448, 20.433], [2.197, 2.556, 21.963], [10.721, 7.7, 20.008], [9.274, 10.273, 21.42], [4.014, 2.656, 20.142], [3.986, 8.91, 23.642], [9.054, 2.928, 18.39], [9.228, 7.506, 24.129], [1.953, 4.819, 12.618], [7.24, 10.427, 17.623], [5.697, 6.405, 15.938], [1.785, 5.226, 15.414], [4.616, 8.165, 19.886], [5.62, 6.902, 17.924], [10.179, 9.729, 13.713], [1.767, 10.191, 16.695], [9.115, 5.229, 15.146], [5.271, 1.681, 13.496], [9.264, 7.258, 10.855], [7.95, 5.874, 11.834], [9.197, 7.768, 22.025], [2.435, 1.711, 18.18], [0.775, 10.35, 19.71], [7.585, 7.756, 20.013], [7.38, 2.465, 20.126], [3.86, 0.079, 13.905], [8.681, 9.286, 11.489], [3.956, 10.565, 19.906], [1.986, 7.1, 13.389], [7.057, 3.363, 17.913], [4.058, 8.796, 17.954], [1.679, 2.417, 15.807], [10.775, 5.14, 19.781], [0.4, 9.187, 17.977], [0.391, 3.897, 17.867], [2.914, 3.529, 14.524], [9.716, 5.518, 17.07], [2.208, 5.618, 18.015]]}, "run_times": ["melt and quench of 2 cells with the learned potential PET-MAD, 64 runs (174 atoms): 2,103 to 5,799 s each on 4 vCPUs (AMD EPYC, Intel Xeon).", "r²SCAN relaxation, 127 runs (174 atoms): 125 to 728 s each on 16 vCPUs (AMD EPYC, Intel Xeon).", "HSE06 single point, 4 runs (174 atoms): 515 to 901 s each on 16 vCPUs (AMD EPYC)."]}